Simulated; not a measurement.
{"material": "amorphous SiO₂/largely crystalline HfO₂ with an oxide layer of 75% Po and 25% Dy", "family": "dipole layers between amorphous silica and largely crystalline hafnia", "design": {"dopant": "Dy", "codopant": "Po", "share": 75}, "added_cations_1e14_per_cm2": {"Dy": 1.81, "Po": 5.44}, "method": "Learned potentials made this structure. NEP89 quenched the two films, and PET-MAD relaxed them, and then, with every mass set to 25 u, melted the middle of the stack at 5000 K, held it at 3200 K for 4.5 ps, cooled it to 1400 K in 9 ps and then to 100 K, and relaxed it. r²SCAN in our DFT code at 500 eV (PAW, Γ point, dipole correction) then relaxed it for up to 12 steps, towards 0.12 eV/Å. Atoms tagged 0 stayed where the potentials put them, and those tagged 2 moved as one body. The undoped stacks' and crystalline oxides' values were calculated beforehand in our DFT code, with the same PAW files. A threshold shift is the vacuum step of a blank, which is the same stack with a layer of HfO₂, less this stack's. The learned potential is poor for open 4f shells, so it melted Y in place of Dy, and only the DFT relaxation tells the two apart. There Dy is trivalent, with its 4f electrons held in the core, so their levels are left out of the gap.", "check_against_measurements": "This method missed its check: for six elements, differences between mean shifts were 0.32 V off, where 0.25 was allowed and predicting no change gives 0.44. That supports a large change's direction, and not its size. The other quantities are unchecked. Measured with Dy alone, in other stacks: about −0.25 V from a 1 nm cap, of which an unknown share reached the interface (Van Elshocht et al., Journal of Vacuum Science and Technology B 27, 209, 2009). No measured shift was compared for Po.", "limits": "There is no silicon channel, gate metal or fixed charge, and the layer was put at the interface by hand. The potentials have no explicit long-range electrostatics. PET-MAD's energies favour large dipoles more than r²SCAN's do, so it probably exaggerates differences between layers. The slab's free faces can set its gap. The melt's height is fixed by an assumed volume for each oxide, which the added thickness mostly repeats.", "note": "This is one small glass. Its step scatters from glass to glass by 0.6 to 1.2 V, depending on the layer, so only the mean of many is a prediction. A state's shares are as our DFT code divides it among the atoms, and another division would give other shares.", "caution": "Some of these results are doubtful; see the notes after them.", "zero_of_the_shifts": "The blank only adds HfO₂ to HfO₂, which should shift nothing, yet its vacuum step lies 0.26 ± 0.05 V from that of the stack with no layer, for an unknown cause. So the zero of these shifts is unsure by about that much, and those from the blank were mostly more negative than the measured ones.", "threshold_shift_of_all_cells_V": {"mean": -0.756, "standard_error": 0.068, "cells": 127, "mean_from_the_stack_with_no_layer": -0.495}, "r2SCAN": {"vacuum_step_hafnia_less_silica_eV": -0.782, "slab_gap_eV": 2.919, "highest_filled_state_shares": {"Si": 0.0, "O": 0.96, "Hf": 0.04, "Dy": 0.0, "Po": 0.0}, "lowest_empty_state_shares": {"Si": 0.04, "O": 0.46, "Hf": 0.01, "Dy": 0.0, "Po": 0.48}, "threshold_shift_V": -0.844, "largest_force_left_eV_per_angstrom": 0.314, "dopants": {"Dy": {"effective_coordination_number": 5.59, "oxygen_bond_angstrom": 2.307, "share_of_its_oxygens_on_Si": 0.46, "share_of_its_oxygens_on_Hf": 0.38}, "Po": {"effective_coordination_number": 3.55, "oxygen_bond_angstrom": 2.077, "share_of_its_oxygens_on_Si": 0.29, "share_of_its_oxygens_on_Hf": 0.62}}, "Si_O_Si_bridges": 40, "oxygens_on_one_Si": 16, "O_O_bonds": 0}, "structure_from_the_learned_potentials": {"cell_angstrom": [10.5, 10.5, 30.0], "elements": "Si Si O O Si O O Si O Si Si Si O O O O Si Si O O O O Si O O O O O Si O Si O O O O O Si O Si O Si O O O O O O O O O Si O Si Si Si Si O Si O O O O O Si Si O O O O O O Si O O O O O O Hf O O O O O Hf O O Hf O Hf O O Hf O O O Hf Hf O Hf Hf O O Hf O O O O Hf Hf O Hf Hf Hf O O O O Hf O O O O O O O Hf O Hf Hf O O Hf O O O O Hf Hf Hf O Hf O O Dy Po O O O O O Po Po O O O O O O O Po O Po O Po Dy O", "tags": "10011110111001011101001010100101101010011100011111101000111000010011101011221221211222222111112112122221121222212121111222111111212221212121112211111111111111111111111", "positions_angstrom": [[5.128, 3.517, 11.341], [10.06, 7.42, 6.53], [2.42, 7.739, 7.668], [3.915, 7.821, 9.851], [8.925, 1.412, 11.983], [0.52, 3.565, 9.626], [6.136, 5.948, 10.024], [6.4, 3.985, 7.076], [6.055, 10.443, 11.088], [9.563, 2.71, 17.692], [5.693, 9.392, 12.246], [7.18, 6.887, 6.223], [9.618, 8.591, 7.581], [5.459, 4.235, 12.72], [2.889, 2.609, 8.592], [0.752, 9.475, 10.233], [10.056, 4.036, 10.867], [7.187, 4.656, 9.816], [6.654, 5.325, 6.133], [0.034, 5.28, 11.875], [2.307, 5.9, 5.872], [6.117, 7.909, 5.493], [4.985, 6.935, 10.696], [0.992, 3.598, 7.066], [4.117, 4.264, 10.246], [8.722, 7.001, 5.664], [9.834, 7.852, 11.931], [6.251, 1.048, 8.64], [8.091, 9.01, 7.946], [4.118, 6.317, 11.963], [3.432, 8.661, 8.518], [2.057, 1.135, 10.753], [2.573, 1.296, 13.368], [0.709, 1.144, 8.514], [6.486, 3.364, 10.496], [4.889, 4.062, 7.646], [9.586, 6.422, 12.704], [2.571, 5.163, 8.347], [4.986, 8.916, 6.118], [1.434, 8.994, 12.807], [1.574, 0.181, 9.522], [9.807, 0.039, 12.18], [0.806, 8.001, 5.626], [0.138, 6.085, 7.29], [6.625, 2.439, 6.495], [4.964, 4.729, 20.226], [8.193, 1.3, 10.532], [0.795, 4.796, 16.028], [9.855, 2.737, 11.812], [8.687, 4.761, 10.365], [10.189, 5.897, 15.784], [2.778, 10.134, 8.511], [0.208, 9.23, 11.788], [1.266, 2.675, 8.401], [3.678, 4.028, 8.712], [6.469, 0.862, 7.015], [5.94, 7.876, 11.633], [2.758, 1.984, 11.917], [7.906, 1.664, 13.214], [7.447, 4.266, 8.275], [7.717, 10.283, 6.959], [4.834, 8.659, 7.724], [3.55, 8.438, 5.431], [7.05, 0.366, 9.907], [1.484, 5.181, 7.121], [7.299, 7.582, 7.709], [2.217, 3.528, 12.154], [7.81, 9.498, 9.439], [6.611, 9.334, 13.564], [5.354, 0.035, 6.09], [4.359, 2.107, 11.623], [2.321, 7.546, 6.053], [10.324, 6.442, 14.201], [3.586, 5.064, 14.537], [3.689, 4.292, 24.518], [6.134, 7.787, 24.566], [0.144, 1.997, 20.382], [6.454, 6.035, 22.753], [7.57, 0.787, 23.033], [6.909, 0.406, 16.54], [3.733, 6.032, 22.557], [2.742, 0.798, 20.913], [3.109, 2.344, 16.063], [8.987, 9.534, 22.556], [7.571, 4.286, 23.039], [8.941, 7.787, 24.514], [3.688, 0.788, 24.508], [2.322, 7.784, 23.035], [6.129, 0.782, 24.558], [1.166, 8.231, 18.438], [5.28, 0.135, 19.848], [8.672, 5.714, 16.316], [6.824, 0.499, 18.657], [7.014, 6.184, 18.543], [8.935, 0.789, 24.51], [6.258, 7.033, 15.634], [8.434, 7.295, 17.618], [10.235, 6.035, 24.142], [4.891, 7.435, 20.261], [2.322, 4.286, 23.04], [4.987, 9.533, 24.137], [6.452, 2.537, 22.751], [1.207, 9.536, 22.755], [4.042, 2.819, 20.4], [9.276, 3.88, 18.773], [6.133, 4.282, 24.569], [7.903, 0.702, 20.718], [8.981, 2.54, 22.557], [4.984, 6.033, 24.145], [2.319, 0.787, 23.038], [3.732, 2.543, 22.559], [8.948, 9.206, 20.337], [7.574, 7.784, 23.039], [1.372, 0.955, 19.266], [1.203, 6.034, 22.748], [7.765, 9.221, 18.69], [8.051, 6.085, 12.902], [7.651, 7.722, 20.985], [8.821, 2.625, 20.377], [8.939, 4.292, 24.515], [3.735, 9.532, 22.553], [1.202, 2.535, 22.748], [2.361, 6.42, 18.583], [0.288, 9.776, 19.868], [2.608, 4.23, 20.915], [4.447, 4.641, 17.378], [7.898, 1.634, 15.209], [2.62, 9.652, 18.874], [10.234, 9.534, 24.144], [3.845, 9.422, 20.41], [0.884, 7.783, 24.565], [0.878, 0.787, 24.567], [4.984, 2.535, 24.144], [8.608, 1.565, 18.462], [0.882, 4.283, 24.565], [6.175, 2.929, 15.647], [3.691, 7.786, 24.507], [3.302, 6.103, 20.341], [10.233, 2.536, 24.142], [6.542, 6.078, 20.439], [5.874, 2.495, 18.859], [6.284, 9.134, 15.558], [6.458, 9.534, 22.745], [8.981, 6.037, 22.557], [6.04, 6.229, 13.569], [2.464, 5.429, 12.945], [0.275, 9.803, 17.345], [9.751, 7.59, 19.144], [8.32, 8.635, 15.999], [4.774, 0.34, 14.881], [0.613, 2.236, 17.679], [4.381, 2.402, 14.601], [2.991, 9.746, 14.147], [9.507, 0.547, 15.145], [4.286, 8.057, 14.591], [4.094, 9.62, 12.442], [10.474, 7.254, 16.75], [2.3, 8.305, 16.515], [2.385, 7.83, 20.921], [2.887, 2.435, 18.922], [6.326, 4.049, 17.516], [8.875, 2.968, 16.252], [4.021, 7.235, 16.562], [7.616, 4.314, 20.942], [10.281, 9.247, 15.506], [2.266, 3.857, 17.287], [5.083, 8.86, 17.183]]}, "structure_after_r2SCAN": {"cell_angstrom": [10.5, 10.5, 30.0], "elements": "Si Si O O Si O O Si O Si Si Si O O O O Si Si O O O O Si O O O O O Si O Si O O O O O Si O Si O Si O O O O O O O O O Si O Si Si Si Si O Si O O O O O Si Si O O O O O O Si O O O O O O Hf O O O O O Hf O O Hf O Hf O O Hf O O O Hf Hf O Hf Hf O O Hf O O O O Hf Hf O Hf Hf Hf O O O O Hf O O O O O O O Hf O Hf Hf O O Hf O O O O Hf Hf Hf O Hf O O Dy Po O O O O O Po Po O O O O O O O Po O Po O Po Dy O", "tags": "10011110111001011101001010100101101010011100011111101000111000010011101011221221211222222111112112122221121222212121111222111111212221212121112211111111111111111111111", "positions_angstrom": [[5.128, 3.479, 11.308], [10.06, 7.42, 6.53], [2.42, 7.739, 7.668], [3.923, 7.816, 9.851], [8.983, 1.454, 11.907], [0.539, 3.585, 9.599], [6.102, 5.905, 10.033], [6.4, 3.985, 7.076], [6.13, 10.475, 11.072], [9.691, 2.495, 17.486], [5.811, 9.361, 12.175], [7.18, 6.887, 6.223], [9.618, 8.591, 7.581], [5.522, 4.17, 12.684], [2.889, 2.609, 8.592], [0.826, 9.48, 10.21], [10.077, 4.069, 10.818], [7.17, 4.642, 9.813], [6.654, 5.325, 6.133], [0.117, 5.335, 11.732], [2.307, 5.9, 5.872], [6.117, 7.909, 5.493], [4.958, 6.912, 10.728], [0.992, 3.598, 7.066], [4.089, 4.232, 10.254], [8.722, 7.001, 5.664], [9.842, 7.914, 11.762], [6.251, 1.048, 8.64], [8.091, 9.01, 7.946], [4.116, 6.294, 11.996], [3.432, 8.661, 8.518], [2.053, 1.185, 10.75], [2.682, 1.115, 13.35], [0.709, 1.144, 8.514], [6.47, 3.321, 10.437], [4.889, 4.062, 7.646], [9.652, 6.478, 12.514], [2.571, 5.163, 8.347], [4.986, 8.916, 6.118], [1.408, 9.067, 12.84], [1.603, 0.21, 9.516], [9.847, 0.083, 12.105], [0.806, 8.001, 5.626], [0.138, 6.085, 7.29], [6.625, 2.439, 6.495], [5.236, 4.268, 19.792], [8.265, 1.352, 10.446], [1.211, 4.817, 15.388], [9.917, 2.781, 11.789], [8.673, 4.746, 10.357], [10.469, 5.847, 15.413], [2.778, 10.134, 8.511], [0.248, 9.269, 11.737], [1.266, 2.675, 8.401], [3.678, 4.028, 8.712], [6.469, 0.862, 7.015], [6.009, 7.841, 11.59], [2.802, 1.926, 11.963], [7.942, 1.694, 13.117], [7.447, 4.266, 8.275], [7.717, 10.283, 6.959], [4.834, 8.659, 7.724], [3.55, 8.438, 5.431], [7.105, 0.398, 9.88], [1.484, 5.181, 7.121], [7.299, 7.582, 7.709], [2.37, 3.467, 12.402], [7.84, 9.512, 9.434], [6.759, 9.379, 13.467], [5.354, 0.035, 6.09], [4.39, 2.055, 11.595], [2.321, 7.546, 6.053], [10.499, 6.588, 13.939], [3.975, 5.203, 14.566], [3.905, 3.828, 24.228], [6.35, 7.323, 24.276], [0.335, 1.396, 20.03], [6.67, 5.571, 22.464], [7.787, 0.323, 22.744], [7.098, 0.252, 16.365], [3.949, 5.568, 22.268], [2.956, 0.356, 20.578], [3.096, 2.342, 15.832], [9.204, 9.07, 22.267], [7.788, 3.822, 22.75], [9.158, 7.323, 24.225], [3.904, 0.324, 24.219], [2.538, 7.32, 22.746], [6.345, 0.318, 24.269], [1.3, 7.77, 18.206], [5.53, -0.405, 19.779], [8.998, 5.468, 15.92], [6.947, 0.104, 18.508], [7.229, 5.794, 18.269], [9.152, 0.325, 24.22], [6.583, 6.918, 15.64], [8.528, 6.953, 17.235], [10.452, 5.57, 23.853], [5.071, 6.96, 19.905], [2.539, 3.822, 22.75], [5.203, 9.068, 23.847], [6.669, 2.073, 22.462], [1.424, 9.071, 22.466], [4.056, 2.155, 20.106], [9.788, 3.594, 18.652], [6.349, 3.818, 24.279], [8.14, 0.287, 20.397], [9.197, 2.076, 22.268], [5.201, 5.569, 23.855], [2.535, 0.323, 22.748], [3.948, 2.079, 22.269], [9.142, 8.784, 20.057], [7.79, 7.32, 22.749], [1.488, 0.441, 18.794], [1.42, 5.57, 22.458], [7.964, 8.888, 18.39], [8.145, 6.093, 12.803], [7.847, 7.302, 20.692], [9.115, 2.25, 20.142], [9.156, 3.828, 24.225], [3.952, 9.068, 22.263], [1.418, 2.071, 22.458], [2.35, 5.909, 18.359], [0.523, 9.222, 19.657], [2.832, 3.76, 20.597], [4.358, 4.362, 17.294], [7.992, 1.593, 15.102], [2.829, 9.156, 18.589], [10.451, 9.07, 23.855], [4.024, 8.929, 20.146], [1.1, 7.318, 24.275], [1.094, 0.323, 24.277], [5.2, 2.071, 23.854], [8.544, 1.513, 18.227], [1.099, 3.819, 24.276], [6.225, 2.765, 15.645], [3.908, 7.322, 24.218], [3.493, 5.614, 20.028], [10.45, 2.071, 23.852], [6.782, 5.676, 20.178], [5.699, 1.905, 18.697], [6.486, 9.034, 15.439], [6.674, 9.069, 22.456], [9.198, 5.573, 22.267], [6.111, 6.151, 13.524], [2.543, 5.356, 13.234], [0.568, 9.609, 17.209], [9.842, 7.182, 18.806], [8.547, 8.501, 15.774], [4.835, 0.26, 14.838], [0.662, 1.849, 17.302], [4.508, 2.307, 14.532], [3.179, 9.63, 14.08], [9.623, 0.5, 15.044], [4.619, 7.977, 14.555], [4.198, 9.528, 12.368], [10.671, 7.103, 16.478], [2.523, 7.914, 16.273], [2.6, 7.333, 20.633], [2.894, 1.976, 18.577], [6.148, 3.665, 17.694], [9.007, 2.912, 16.094], [4.338, 7.095, 16.501], [7.805, 3.875, 20.626], [10.412, 9.222, 15.349], [2.193, 3.651, 17.225], [5.302, 8.821, 17.087]]}, "notes_on_the_results": {"known_limit": "Where our DFT code holds a lanthanide's 4f shell in the core, it uses pslibrary's PAW files with an added f projector. That projector was set by agreement with VASP, so a repeat in VASP isn't wholly independent. "}, "run_times": ["melt and quench of 2 cells with the learned potential PET-MAD, 64 runs (167 atoms): 2,096 to 4,806 s each on 4 vCPUs (AMD EPYC, Intel Xeon).", "r²SCAN relaxation in our DFT code, 128 runs (167 atoms): 538 to 2,374 s each on 16 vCPUs (AMD EPYC, Intel Xeon).", "HSE06 single point in our DFT code, 4 runs (167 atoms): 766 to 1,958 s each on 16 vCPUs (AMD EPYC, Intel Xeon)."]}